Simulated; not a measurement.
{"formula": "K2ZnCl4", "space_group": "Pnma", "property": "relaxed structure and formation energy", "method": {"name": "r²SCAN+rVV10", "program": "dft"}, "notes": ["A learned potential took the relaxation's first steps, and DFT finished it. No distortion of lower symmetry was looked for, except any that an order of spins or orbitals brings, so the crystal may be unstable against one.", "The hull is built from a list of measured and predicted phases of these elements, in the same method. Most of those were relaxed by a learned potential and then loosely by DFT, which in a few left the potential's cell as it was.", "A label such as K1 counts that element's sites, in the structure's order.", "The formation energy is relative to bcc K, hcp Zn and Cl₂ molecules.", "A real form can lie above another if it is made at high pressure or temperature. DFT can also misrank two forms, as r²SCAN puts rutile above anatase, and hcp Co above bcc.", "The gap of a halide in r²SCAN+rVV10 is typically 25 to 35% too narrow, by our tests."], "values": {"formation_energy_eV_per_atom": -1.959, "energy_above_hull_meV_per_atom": 8, "cohesive_energy_eV_per_atom": 3.21, "band_gap_eV": 5.13, "gap_is_direct": true, "least_direct_gap_eV": 5.13, "density_g_per_cm3": 2.47, "volume_Å3_per_atom": 27.43, "magnetic_order": "none", "dimensions_of_bonding": 3, "is_polar": false, "nearest_neighbours_Å": {"Zn–Cl": 2.23, "K–Cl": 3.08}, "neighbours": {"K1": "9 Cl (7 at 3.12 to 3.20 and 2 at 3.75 Å) and 1 Zn at 3.77 Å", "K2": "8 Cl at 3.08 to 3.58 Å and 1 Zn at 3.53 Å [2 more Cl at 4.28 Å]", "Zn": "4 Cl (1 at 2.23, 2 at 2.25 and 1 at 2.27 Å) [ZnCl₄ tetrahedron, angles 104 to 114°]", "Cl1": "1 Zn at 2.23 Å and 4 K (1 at 3.08, 1 at 3.20 and 2 at 3.75 Å)", "Cl2": "1 Zn at 2.27 Å and 5 K at 3.12 to 3.58 Å", "Cl3": "1 Zn at 2.25 Å and 4 K at 3.19 to 3.32 Å"}, "lowest_mixture_of_other_formulas": [{"formula": "K3ZnCl5", "space_group": "I4/mcm", "share_of_atoms": 0.643, "formation_energy_eV_per_atom": -2.038, "structure_is_by_analogy": true}, {"formula": "KZnCl3", "space_group": "C2/m", "share_of_atoms": 0.357, "formation_energy_eV_per_atom": -1.798, "structure_is_from": "Alexandria"}], "energy_above_that_mixture_meV_per_atom": -7}, "measured": ["Measured: volume 27.97 Å³/atom (diffraction)."], "structure": {"cell": {"a": 8.831, "b": 7.013, "c": 12.403}, "sites": [["K", "4c", 0.0192, 0.25, 0.1785], ["K", "4c", 0.3845, 0.25, 0.9303], ["Zn", "4c", 0.2838, 0.25, 0.5747], ["Cl", "4c", 0.0362, 0.25, 0.9204], ["Cl", "4c", 0.1861, 0.25, 0.4052], ["Cl", "8d", 0.1775, 0.5062, 0.6538]], "relaxed_in": "r²SCAN+rVV10", "before_relaxation": {"source": "a calculated one from the Materials Project", "space_group": "Pnma", "cell": {"a": 8.888, "b": 7.119, "c": 12.665}, "sites": [["K", "4c", 0.0186, 0.25, 0.1808], ["K", "4c", 0.3846, 0.25, 0.9358], ["Zn", "4c", 0.2841, 0.25, 0.5733], ["Cl", "4c", 0.0354, 0.25, 0.9232], ["Cl", "4c", 0.1882, 0.25, 0.4061], ["Cl", "8d", 0.1793, 0.504, 0.651]]}}, "notes_on_the_results": {"notes": ["The crystal lies 8 meV per atom above another structure of this formula, in space group Pna2_1. That structure has a formation energy of −1.967 eV per atom and 27.4 Å³ per atom, and is listed with 84 atoms in its primitive cell. On its own mesh of k-points, that structure's gap is 5.3 eV in r²SCAN+rVV10.", "The relaxed crystal is itself among the listed phases, one from the Materials Project, and the Materials Project or the COD lists a sample in its space group.", "No moments survive from a start with parallel spins.", "The band gap is direct, at Γ."], "on_the_method": {"known_error": "On compounds with a large volume per atom in our tests, it missed measured formation enthalpies by 0.06 eV per atom and volumes by 1.7% on average. Its competing phases and elements may have used any of our builds. Put on one zero, their energies agreed within 0.13 meV per atom in nine of ten, but about one magnetic run in fifty ended in another state."}}, "run_times": {"relaxation_and_ground_state": ["The learned potential PET-MAD, first guess at the structure, which DFT may not use (28 atoms): 12 s on 4 vCPUs (Intel Xeon).", "r²SCAN+rVV10 single point, 2 runs (28 atoms): 15 s (18 k-points, spin-polarised) and 16 s (48 k-points) on 16 vCPUs (AMD EPYC).", "r²SCAN+rVV10 relaxation (28 atoms, 18 k-points, 5 steps): 15 s on 16 vCPUs (AMD EPYC).", "r²SCAN+rVV10 single point with band energies, 2 runs (28 atoms, 18 k-points): 10 s (bands at 4 k-points) and 20 s (bands at 44 k-points) on 16 vCPUs (AMD EPYC).", "Together these used 21 vCPU-minutes."]}}